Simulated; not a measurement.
{"formula": "NaCu3Te2", "space_group": "R-3m", "property": "electric field gradients and quadrupole couplings", "method": {"name": "r²SCAN", "program": "dft", "known_error": "In our tests on 74 crystals, 83 quadrupole couplings of various elements lay typically 10% from the measured ones, and within 25% four times in five, though small ones can be far off."}, "notes": ["The gradients are for atoms at rest. Vzz is the tensor's principal value of largest size. A coupling is the size of eQVzz/h, for the isotope's tabulated quadrupole moment Q (Stone, IAEA, INDC(NDS)-0833, 2021). A site's number counts its element's sites in the structure's order.", "Spin–orbit coupling is left out, which can move the gradients at and beside Te. In our tests it moved some heavy elements' by next to nothing, and Bi's in Bi₂Se₃ by over half.", "The remaining notes are on the crystal's structure and ground state.", "r²SCAN puts Cu's and Ag's filled d levels too high, so such a compound's gap is typically 0.6 to 1.1 eV too narrow, and can close.", "With spin–orbit coupling a gap in r²SCAN is usually too narrow, so it needn't be nearer the real one than the gap without."], "structure": {"cell": {"a": 4.246, "c": 23.777}, "sites": [["Na", "3a", 0, 0, 0], ["Cu", "3b", 0, 0, 0.5], ["Cu", "6c", 0, 0, 0.1338], ["Te", "6c", 0, 0, 0.2458]], "relaxed_in": "r²SCAN", "starting_structure": "a calculated one from the Materials Project"}, "values": {"sites": {"Na": {"Vzz_1e21_V_per_m2": -0.65, "asymmetry": 0.0, "isotope": "23Na", "quadrupole_coupling_size_MHz": 1.62, "highest_NQR_line_MHz": 0.812}, "Cu1": {"Vzz_1e21_V_per_m2": 1.11, "asymmetry": 0.0, "Vzz_axis": "along c", "isotope": "63Cu", "quadrupole_coupling_size_MHz": 5.91, "highest_NQR_line_MHz": 2.96}, "Cu2": {"Vzz_1e21_V_per_m2": 0.69, "asymmetry": 0.0, "Vzz_axis": "along c (towards a neighbouring Te)", "isotope": "63Cu", "quadrupole_coupling_size_MHz": 3.68, "highest_NQR_line_MHz": 1.84}, "Te": {"Vzz_1e21_V_per_m2": 15.3, "asymmetry": 0.0}}}, "ground_state": {"method": "r²SCAN", "program": "dft", "energy_above_hull_meV_per_atom": 59, "magnetic_order": "none"}, "notes_on_the_results": {"notes": ["By Löwdin's projections, Cu1's d orbitals hold 9.89 electrons, and dxy + dx²−y² − (dxz + dyz)/2 − dz² is −0.03, with z along the axis of Vzz; Cu2's d orbitals hold 9.82 electrons, and dxy + dx²−y² − (dxz + dyz)/2 − dz² is 0.00, with z along the axis of Vzz. These counts move charge from anions to cations, so they compare only between sites with like neighbours, and to about 0.03 electron. A positive imbalance makes Vzz more positive, but uneven p orbitals, which aren't counted, often outweigh it.", "The remaining notes are on the crystal's structure and ground state.", "The crystal's relaxation began in space group R3m with 6 atoms in the primitive cell, and ended within 0.03 Å of the higher symmetry of space group R-3m.", "Another structure of this formula, one from Alexandria in space group C2/m, lies 24 meV per atom below the crystal."]}, "run_times": {"this_property": ["r²SCAN single point with electric field gradients (6 atoms, 392 k-points): 19 s on 4 vCPUs (AMD EPYC).", "r²SCAN single point (6 atoms, 392 k-points): 15 s on 4 vCPUs (AMD EPYC).", "Together these used 2.3 vCPU-minutes."]}}